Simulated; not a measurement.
{"formula": "GaPaSnO6", "space_group": "P-31c", "property": "effective masses", "method": {"name": "r²SCAN without spin–orbit coupling or phonons, as the bare bands' conductivity masses, averaged over each edge's carriers at 300 K", "program": "The DFT code and BoltzTraP2 26.3.1"}, "notes": ["A carrier's mass is the harmonic mean over directions.", "The distance to the next band is the least at one k-point, among the states within 0.1 eV of the edge.", "A density-of-states mass gives the effective density of states at 300 K, and can lie under the conductivity mass where a band isn't parabolic.", "In reality an actinide's 5f bands are much changed by spin–orbit coupling and by correlation, which are left out, so the figures for any edge that is made of them are only a rough guide.", "Coordinates of k are in the reciprocal axes of the conventional cell.", "The remaining notes are on the crystal's structure and ground state.", "Few compounds of Pa have been made, so a missing competing phase is likelier than usual.", "Where empty 5f levels set the gap, that in r²SCAN can be far narrower than a hybrid functional's, and we haven't tested it against measurement.", "With spin–orbit coupling a gap in r²SCAN is usually too narrow, so it needn't be nearer the real one than the gap without."], "caution": "Some of these results are doubtful; see the notes after them.", "values": {"electron_mass_mₑ": 34, "electron_masses_by_direction_mₑ": {"in the ab plane": 47, "along c": 22}, "electron_density_of_states_mass_mₑ": 29, "effective_density_of_conduction_states_at_300_K_per_cm3": 3.9e+21, "conduction_bottom_at": "near k = (0.63, −0.31, 0.19)", "distance_to_the_next_conduction_band_eV": 0.0, "hole_mass_mₑ": 1.7, "hole_masses_by_direction_mₑ": {"in the ab plane": 1.8, "along c": 1.6}, "hole_density_of_states_mass_mₑ": 7.2, "effective_density_of_valence_states_at_300_K_per_cm3": 4.8e+20, "valence_top_at": "near k = (0.16, 0.13, 0.14)", "distance_to_the_next_valence_band_eV": 0.13}, "structure": {"cell": {"a": 5.17, "c": 9.601}, "sites": [["Ga", "2c", "1/3", "2/3", 0.25], ["Pa", "2b", 0, 0, 0], ["Sn", "2d", "2/3", "1/3", 0.25], ["O", "12i", 0.0103, 0.3503, 0.1345]], "relaxed_in": "r²SCAN", "starting_structure": "a calculated one from the Alexandria database"}, "ground_state": {"method": "r²SCAN", "program": "dft", "energy_above_hull_meV_per_atom": 49, "magnetic_order": "none"}, "notes_on_the_results": {"notes": ["The valence band comes within 0.02 eV of its top at a point near k = (0.25, 0, 0) too.", "HSE06 puts the conduction bottom at Γ, so the electrons' masses may differ from these.", "HSE06 puts the valence top near k = (0.25, 0, 0), so the holes' masses may differ from these.", "With spin–orbit coupling the conduction bottom is at Γ, so the electrons' masses may differ from these."], "on_the_method": {"known_error": "We have no test on bands as narrow as its electrons', whose masses depend strongly on the functional, and whose real carriers often hop as small polarons."}}, "run_times": {"this_property": ["r²SCAN single point with band energies, 3 runs (18 atoms, 48 k-points): from 12 s (bands at 2 k-points) to 19 s (bands at 40 k-points) on 4 vCPUs (Intel Xeon), summing to 46 s.", "r²SCAN single point with band energies, 4 runs (18 atoms, 48 k-points): from 9 s (bands at 228 k-points) to 37 s (bands at 320 k-points) on 16 vCPUs, summing to 83 s.", "BoltzTraP2, band interpolation and Boltzmann transport (18 atoms, 9 bands, 408 irreducible k-points): 36 s on 4 vCPUs (Intel Xeon).", "Together these used 28 vCPU-minutes."]}}